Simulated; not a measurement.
{"subject": "A step of wet etching: the Si–As bond of SiH₂(OH)–AsH₂, attacked in water by OH⁻ with N(CH₃)₄⁺, with 3 further water molecules", "context": "The cluster is a free molecule that stands for one site of arsenic-doped silicon, with no lattice to hold it. The etchant is met in concentrated TMAH. Clusters and etchants are crossed systematically, so this needn't be a workable etch, and one step's rate isn't a film's etch rate.", "cluster_smiles": "O[SiH2:1][AsH2:2]", "etchant_smiles": "[OH-:3].C[N+](C)(C)C", "numbered_atoms": "1 is the centre, 2 leaves it, and 3 or an atom like it attacks. Protons on N, O, S and halogens are free to move, so the names are of the starting forms.", "total_charge": 0, "method": {"search": "A learned potential (OrbMol-v2), with a correction for the solvent that we fitted to DFT, searched at random for the complexes, intermediates and saddles, with protons passing directly or by way of the other molecules. It kept only paths on which the named etchant breaks the named bond, though a water may bind the centre too, and which leave the cluster's other bonds whole. So an attack by another of the molecules, on another bond or on a capping group may be faster. Most of that search ran on a quicker network that we taught to copy the potential, which then refined the lowest. All structures are closed shells, so no path by way of radicals, or of the solid's own electrons and holes, was searched.", "structures_and_vibrations": "B3LYP-D4 in PySCF, in a C-PCM continuum of water with SMD's radii (but at least 2 Å for metals), then converged the lowest candidates, followed each saddle downhill to both its ends by relaxations in short steps, and gave the vibrations, by differences of its forces. Its basis is def2-SVP on H to F, and def2-TZVP on heavier atoms without the main groups' f functions, with diffuse functions on N, chalcogens and halogens. Every structure, vibration and energy here is from DFT or beyond. ", "energies": "Final energies are single points by PySCF, in the def2-TZVPD basis with density fitting, in SMD's continuum of water at 25 °C, with SMD18's radii for Br and I and at least 2 Å for each metal. Elements past Kr have def2's scalar-relativistic core potentials, and there is no other relativity, no spin–orbit coupling and no counterpoise correction. The second continuum is C-PCM, with 1.2 times the van der Waals radii (1.32 Å for H, and at least 2.4 Å for metals) and no surface tensions. The values in a vacuum are on the same structures. There most ions with two or more negative charges don't bind their last electrons, which only the basis holds in. CCSD(T) is a composite estimate of its basis limit in a vacuum, with ωB97M-V's solvation energy added: Hartree–Fock in quadruple zeta, MP2's correlation extrapolated from triple and quadruple zeta (both by PySCF), and Psi4's DLPNO-CCSD(T) less its local MP2 in triple zeta, with its normal cut-offs, but for a tight one on pairs and looser ones on triples. The bases are jun-cc-pV(n+d)Z for H, B to F and Al to Cl, cc-pwCVnZ for the d block, and aug-cc-pwCVnZ less its highest diffuse shell for the heavier p block, with core potentials from Cu on. The d block's outer cores and the heavier p block's d shells are correlated, and other cores are frozen. On 14 small reactions of ours, the local approximation was 0.014 eV (0.6% of their mean size) from canonical CCSD(T) on average, and at most 0.04 eV (3%), and bound every complex a little too weakly. ωB97M-V was repeated in def2-QZVPPD, as a check of the basis. Psi4 repeated ωB97M-V as a second code, with PCMSolver's IEF-PCM on the same spheres, in the median of five tilings. It began from PySCF's orbitals in a small basis, and took from PySCF SMD's surface tensions and any core potentials' integrals.", "charges_and_bond_orders": "Charges, Wiberg's bond orders (both in intrinsic atomic orbitals) and frontier levels are ωB97M-V's in SMD. Atoms are numbered by their lines in that point's own structure, and angles are in degrees.", "free_energies": "A free energy adds to each method's energy the zero-point and thermal terms of a rigid rotor and harmonic oscillator, with Grimme's free-rotor entropy for soft modes, at 1 mol/L. Each state is the lowest arrangement that was found for it, with no symmetry number or entropy of conformers, so values are for one bond. Changes of conformer and of hydrogen bonds, the moves of protons away from an intermediate's centre or within the reactants' and products' complexes, and a metal's uptake of water are all taken to be fast.", "barriers_and_rates": "The barrier is the largest rise in free energy along the path, from the separate reactants, their complex, or any intermediate that is reached before that rise's top. B3LYP-D4, with estimated thermal terms, judges which minima off the path are so reached. But where such a minimum seemed deep enough to raise the barrier, and its way in lay within about 30 kJ/mol of that top, ωB97M-V at 25 °C settles it for all methods. Every method's barrier is along the path that is lowest by ωB97M-V, which needn't be its own lowest. Rates are Eyring's, with no tunnelling or recrossing. The continuum is that of pure water at 25 °C at every temperature, which is a rough stand-in for a hot or concentrated bath, and its own entropy is counted in the energy. Bringing molecules together costs a gas's entropy here, so a barrier from the separate reactants probably grows too fast with temperature, by roughly 15 kJ/mol in 100 K, and these rates give no reliable activation energy."}, "known_errors": "These calculations missed their check against measurements, in every method. On 31 measured rates of molecules in water, ωB97M-V's barriers are 13 kJ/mol (17%) off on average, which is over a hundredfold in rate. It orders 49 of 53 clearly different pairs of molecules' rates rightly, but its differences are about as far off as the measured ones are large. Against 19 etch rates of Si, Ge and their compounds, each taken as one site's barrier, it's 27 kJ/mol (30%) off, and orders only 16 of 21 clear pairs rightly, so it doesn't predict selectivities. Its 22 activation energies are 30 kJ/mol (51%) too low on average. No molecule tested an oxidation, fluoride's attack on Si, or any bond of Si or Ge but Si–O, and nothing tested HfO₂, ZrO₂, a low-k film or any III–V compound but AlN. Water's own path also runs in such a bath, so a barrier above water's doesn't mean that this etchant slows the step. In our own tests, three new searches in place of the one, with an earlier and less thorough way of following them up, moved 102 barriers by 4 kJ/mol (6%) on average, 13 of them by over 10, and by at most 26. Converging and vibrating the structures again in a triple-zeta basis on every atom moved 21 smaller cases' barriers by 1.2 kJ/mol (1.4%) on average, and by at most 4. The forces leave out the grid's response. Adding it, on a finer grid, moved 34 structures' free energies by 0.3 kJ/mol on average (0.4% of a typical barrier), and by at most 3.", "separate_reactants": {"about": "The zero of every level is the cluster alone at 1 mol/L, and the etchant together with its waters at 1 mol/L, each in the continuum. That leaves out the coming together of C₄H₁₂N⁺ and OH⁻ from a dilute bath, whose free energy is +6 kJ/mol by ωB97M-V at 1 mol/L, from three waters round each.", "cluster": {"centre": "Si2", "centre's_charge": 0.97, "centre's_neighbours": [{"atoms": "Si2–As3", "group": "AsH₂, which leaves", "length_ang": 2.373, "bond_order": 0.99, "charge": -0.09}, {"atoms": "Si2–O1", "group": "OH", "length_ang": 1.666, "bond_order": 0.74, "charge": -0.91, "hydrogen_bonds_accepted": 0, "angle_from_the_leaving_atom": 115}, {"atoms": "Si2–H5", "group": "H", "length_ang": 1.487, "bond_order": 0.89, "charge": -0.18, "angle_from_the_leaving_atom": 108}, {"atoms": "Si2–H6", "group": "H", "length_ang": 1.481, "bond_order": 0.92, "charge": -0.17, "angle_from_the_leaving_atom": 110}], "highest_filled_eV": -9.138, "lowest_empty_eV": 1.042}, "etchant_with_its_waters": {"molecules": "C₄H₁₂N⁺ + OH⁻ + 3 H₂O", "highest_filled_eV": -9.823}}, "mechanism": "associative: the centre takes a new group, and the bond breaks afterwards", "lowest_path_found": [{"point": "the reactants' complex", "molecules": "C₄H₁₂N⁺ + AsSiH₄O⁻ + 4 H₂O", "free_energy_at_25_C_kJ_per_mol": {"ωB97M-V": -22.1, "PBE0-D3(BJ)": -23.8, "r²SCAN-D4": -23.7, "LC-ωPBE-D3(BJ)": -21.8, "ωB97M-V in C-PCM": -28.0}, "energy_without_thermal_terms_by_ωB97M-V_kJ_per_mol": -77.8, "centre": "Si2", "centre's_charge": 0.96, "centre's_neighbours": [{"atoms": "Si2–As3", "group": "AsH₂, which leaves", "length_ang": 2.399, "bond_order": 0.91, "charge": -0.17}, {"atoms": "Si2–O1", "group": "O", "length_ang": 1.611, "bond_order": 0.9, "charge": -1.03, "hydrogen_bonds_accepted": 3, "angle_from_the_leaving_atom": 110}, {"atoms": "Si2–H14", "group": "H", "length_ang": 1.495, "bond_order": 0.88, "charge": -0.2, "angle_from_the_leaving_atom": 109}, {"atoms": "Si2–H15", "group": "H", "length_ang": 1.496, "bond_order": 0.87, "charge": -0.21, "angle_from_the_leaving_atom": 105}], "imaginary_modes_counted_as_real_per_cm": ["2i"]}, {"point": "saddle 1", "what": "Between the two ends of its descents, Si2–O11 forms and H33 moves from O11 to O4.", "unstable_mode_per_cm": "444i", "that_mode_mostly_changes": ["O4–H33", "O11–H33"], "free_energy_at_25_C_kJ_per_mol": {"ωB97M-V": 37.8, "PBE0-D3(BJ)": 36.5, "r²SCAN-D4": 32.0, "LC-ωPBE-D3(BJ)": 38.6, "ωB97M-V in C-PCM": 25.2}, "energy_without_thermal_terms_by_ωB97M-V_kJ_per_mol": -24.0, "centre": "Si2", "centre's_charge": 0.99, "centre's_neighbours": [{"atoms": "Si2–As3", "group": "AsH₂, which leaves", "length_ang": 2.403, "bond_order": 0.89, "charge": -0.16}, {"atoms": "Si2–O1", "group": "OH", "length_ang": 1.671, "bond_order": 0.73, "charge": -0.93, "hydrogen_bonds_accepted": 0, "angle_from_the_leaving_atom": 119}, {"atoms": "Si2–O11", "group": "OH₂", "length_ang": 2.131, "bond_order": 0.26, "charge": -0.81, "hydrogen_bonds_accepted": 0, "angle_from_the_leaving_atom": 85}, {"atoms": "Si2–H14", "group": "H", "length_ang": 1.522, "bond_order": 0.82, "charge": -0.26, "angle_from_the_leaving_atom": 97}, {"atoms": "Si2–H15", "group": "H", "length_ang": 1.49, "bond_order": 0.86, "charge": -0.21, "angle_from_the_leaving_atom": 117}], "other_changing_bonds": [{"atoms": "O4–H33", "length_ang": 1.301, "bond_order": 0.36}, {"atoms": "O11–H33", "length_ang": 1.14, "bond_order": 0.5}]}, {"point": "intermediate 1", "what": "an adduct", "molecules": "C₄H₁₂N⁺ + AsSiH₆O₂⁻ + 3 H₂O", "free_energy_at_25_C_kJ_per_mol": {"ωB97M-V": -8.1, "PBE0-D3(BJ)": -4.3, "r²SCAN-D4": -3.4, "LC-ωPBE-D3(BJ)": -1.2, "ωB97M-V in C-PCM": -26.4}, "energy_without_thermal_terms_by_ωB97M-V_kJ_per_mol": -74.3, "centre": "Si2", "centre's_charge": 1.16, "centre's_neighbours": [{"atoms": "Si2–As3", "group": "AsH₂, which leaves", "length_ang": 2.694, "bond_order": 0.57, "charge": -0.44}, {"atoms": "Si2–O1", "group": "OH", "length_ang": 1.703, "bond_order": 0.66, "charge": -0.88, "hydrogen_bonds_accepted": 1, "angle_from_the_leaving_atom": 90}, {"atoms": "Si2–O11", "group": "OH", "length_ang": 1.753, "bond_order": 0.56, "charge": -0.91, "hydrogen_bonds_accepted": 1, "angle_from_the_leaving_atom": 176}, {"atoms": "Si2–H14", "group": "H", "length_ang": 1.489, "bond_order": 0.85, "charge": -0.22, "angle_from_the_leaving_atom": 84}, {"atoms": "Si2–H15", "group": "H", "length_ang": 1.484, "bond_order": 0.85, "charge": -0.22, "angle_from_the_leaving_atom": 85}]}, {"point": "saddle 2", "what": "Between the two ends of its descents, Si2–As3 breaks.", "unstable_mode_per_cm": "66i", "that_mode_mostly_changes": ["Si2–As3"], "free_energy_at_25_C_kJ_per_mol": {"ωB97M-V": -14.9, "PBE0-D3(BJ)": -7.9, "r²SCAN-D4": -5.9, "LC-ωPBE-D3(BJ)": -5.2, "ωB97M-V in C-PCM": -32.0}, "energy_without_thermal_terms_by_ωB97M-V_kJ_per_mol": -75.8, "note": "By ωB97M-V, with the thermal terms, it lies under a neighbouring minimum, and so is no barrier from that side.", "centre": "Si2", "centre's_charge": 1.27, "centre's_neighbours": [{"atoms": "Si2–As3", "group": "AsH₂, which leaves", "length_ang": 3.066, "bond_order": 0.32, "charge": -0.62}, {"atoms": "Si2–O1", "group": "OH", "length_ang": 1.679, "bond_order": 0.69, "charge": -0.88, "hydrogen_bonds_accepted": 1, "angle_from_the_leaving_atom": 83}, {"atoms": "Si2–O11", "group": "OH", "length_ang": 1.702, "bond_order": 0.64, "charge": -0.89, "hydrogen_bonds_accepted": 1, "angle_from_the_leaving_atom": 176}, {"atoms": "Si2–H14", "group": "H", "length_ang": 1.477, "bond_order": 0.87, "charge": -0.2, "angle_from_the_leaving_atom": 79}, {"atoms": "Si2–H15", "group": "H", "length_ang": 1.472, "bond_order": 0.87, "charge": -0.2, "angle_from_the_leaving_atom": 79}]}, {"point": "intermediate 2", "what": "an intermediate with the bond broken and a new group on the centre", "molecules": "C₄H₁₂N⁺ + SiH₄O₂ + AsH₂⁻ + 3 H₂O", "free_energy_at_25_C_kJ_per_mol": {"ωB97M-V": -44.9, "PBE0-D3(BJ)": -41.4, "r²SCAN-D4": -40.8, "LC-ωPBE-D3(BJ)": -35.7, "ωB97M-V in C-PCM": -61.8}, "energy_without_thermal_terms_by_ωB97M-V_kJ_per_mol": -107.4, "centre": "Si2", "centre's_charge": 1.38, "centre's_neighbours": [{"atoms": "Si2–As3", "group": "AsH₂, which leaves", "length_ang": 4.218, "bond_order": 0, "charge": -0.62}, {"atoms": "Si2–O1", "group": "OH", "length_ang": 1.647, "bond_order": 0.78, "charge": -0.94, "hydrogen_bonds_accepted": 0, "angle_from_the_leaving_atom": 47}, {"atoms": "Si2–O12", "group": "OH", "length_ang": 1.646, "bond_order": 0.77, "charge": -0.95, "hydrogen_bonds_accepted": 0, "angle_from_the_leaving_atom": 93}, {"atoms": "Si2–H14", "group": "H", "length_ang": 1.483, "bond_order": 0.85, "charge": -0.24, "angle_from_the_leaving_atom": 78}, {"atoms": "Si2–H15", "group": "H", "length_ang": 1.479, "bond_order": 0.89, "charge": -0.2, "angle_from_the_leaving_atom": 154}]}, {"point": "saddle 3", "what": "Between the two ends of its descents, H31 moves from O10 to As3.", "unstable_mode_per_cm": "1184i", "that_mode_mostly_changes": ["O10–H31", "As3–H31"], "free_energy_at_25_C_kJ_per_mol": {"ωB97M-V": -31.1, "PBE0-D3(BJ)": -30.7, "r²SCAN-D4": -40.0, "LC-ωPBE-D3(BJ)": -25.1, "ωB97M-V in C-PCM": -48.6}, "energy_without_thermal_terms_by_ωB97M-V_kJ_per_mol": -75.4, "centre": "Si2", "centre's_charge": 1.35, "centre's_neighbours": [{"atoms": "Si2–As3", "group": "AsH₂, which leaves", "length_ang": 4.158, "bond_order": 0, "charge": -0.44}, {"atoms": "Si2–O1", "group": "OH", "length_ang": 1.652, "bond_order": 0.76, "charge": -0.94, "hydrogen_bonds_accepted": 0, "angle_from_the_leaving_atom": 113}, {"atoms": "Si2–O10", "group": "OH", "length_ang": 1.631, "bond_order": 0.81, "charge": -0.95, "hydrogen_bonds_accepted": 2, "angle_from_the_leaving_atom": 39}, {"atoms": "Si2–H14", "group": "H", "length_ang": 1.485, "bond_order": 0.87, "charge": -0.22, "angle_from_the_leaving_atom": 74}, {"atoms": "Si2–H15", "group": "H", "length_ang": 1.489, "bond_order": 0.86, "charge": -0.23, "angle_from_the_leaving_atom": 135}], "other_changing_bonds": [{"atoms": "As3–H31", "length_ang": 1.831, "bond_order": 0.52}, {"atoms": "O10–H31", "length_ang": 1.237, "bond_order": 0.4}]}, {"point": "the products' complex", "molecules": "C₄H₁₂N⁺ + SiH₃O₂⁻ + AsH₃ + 3 H₂O", "free_energy_at_25_C_kJ_per_mol": {"ωB97M-V": -79.5, "PBE0-D3(BJ)": -67.0, "r²SCAN-D4": -74.5, "LC-ωPBE-D3(BJ)": -70.7, "ωB97M-V in C-PCM": -77.8}, "energy_without_thermal_terms_by_ωB97M-V_kJ_per_mol": -136.6, "centre": "Si2", "centre's_charge": 1.34, "centre's_neighbours": [{"atoms": "Si2–As3", "group": "AsH₃, which leaves", "length_ang": 6.092, "bond_order": 0, "charge": 0.11}, {"atoms": "Si2–O1", "group": "OH", "length_ang": 1.669, "bond_order": 0.71, "charge": -0.95, "hydrogen_bonds_accepted": 0}, {"atoms": "Si2–O10", "group": "O", "length_ang": 1.597, "bond_order": 0.96, "charge": -1.09, "hydrogen_bonds_accepted": 2}, {"atoms": "Si2–H14", "group": "H", "length_ang": 1.495, "bond_order": 0.84, "charge": -0.24}, {"atoms": "Si2–H15", "group": "H", "length_ang": 1.499, "bond_order": 0.83, "charge": -0.26}]}], "barrier": {"at_25_C_kJ_per_mol": {"ωB97M-V": 59.8, "PBE0-D3(BJ)": 60.3, "r²SCAN-D4": 55.7, "LC-ωPBE-D3(BJ)": 60.4, "ωB97M-V in C-PCM": 53.1}, "range_over_the_methods_kJ_per_mol": 7.3, "that_range_as_percent_of_ωB97M-V's_barrier": 12, "by_ωB97M-V_it_runs": "from the reactants' complex to saddle 1", "its_parts_by_ωB97M-V_kJ_per_mol": {"energy_in_a_vacuum": 11.9, "the_continuum": 41.8, "zero_point_energy": -5.2, "thermal_enthalpy": -6.3, "minus_T_times_entropy": 17.6}, "the_same_rise_by_the_structures'_B3LYP-D4_kJ_per_mol": 70.9, "the_same_rise_in_repeats_kJ_per_mol": {"ωB97M-V/def2-QZVPPD": 61.7, "ωB97M-V by Psi4": 59.1}}, "rates": [{"celsius": 25, "barrier_by_ωB97M-V_kJ_per_mol": 59.8, "log10_of_the_rate_per_second_with_1_mol_per_L_of_etchant_with_its_parts_together": {"ωB97M-V": 2.3, "PBE0-D3(BJ)": 2.2, "r²SCAN-D4": 3.0, "LC-ωPBE-D3(BJ)": 2.2, "ωB97M-V in C-PCM": 3.5}}, {"celsius": 80, "barrier_by_ωB97M-V_kJ_per_mol": 62.3, "log10_of_the_rate_per_second_with_1_mol_per_L_of_etchant_with_its_parts_together": {"ωB97M-V": 3.7, "PBE0-D3(BJ)": 3.6, "r²SCAN-D4": 4.3, "LC-ωPBE-D3(BJ)": 3.6, "ωB97M-V in C-PCM": 4.6}}], "net_reaction": {"about": "That bond's reaction with the neutral reagent, between separate molecules in the continuum with no explicit water, each at 1 mol/L but for water, which is pure. Against eight measured equilibria, ωB97M-V's net reactions are 28 kJ/mol (109%) too favourable for the four in which HF replaces a borate's OH, and 6 (47%) off on average for the rest.", "smiles": "O + O[SiH2][AsH2] >> O[SiH2]O + [AsH3]", "free_energy_at_25_C_kJ_per_mol": {"ωB97M-V": -82.7, "PBE0-D3(BJ)": -67.6, "r²SCAN-D4": -78.7, "LC-ωPBE-D3(BJ)": -74.6, "CCSD(T)": -79.4, "ωB97M-V in C-PCM": -87.2}, "energy_without_thermal_terms_by_ωB97M-V_kJ_per_mol": -66.4}, "starts_in_the_search": 8190, "series": ["SiH₂(OH) bound to a dopant, in which what changes is the group that leaves", "SiH₂(OH)–AsH₂ with each etchant"], "structures_ang": {"the separate cluster": ["O -0.643 0.157 1.534", "Si -0.761 0.339 -0.118", "As 1.219 -0.132 -1.340", "H -0.331 -0.695 1.877", "H -1.839 -0.531 -0.658", "H -1.136 1.759 -0.305", "H 2.106 0.590 -0.330", "H 1.386 -1.488 -0.660"], "the reactants' complex": ["O -1.917 -1.164 0.605", "Si -2.288 -0.943 -0.947", "As -0.725 -2.108 -2.345", "O -1.305 0.719 2.335", "C 1.518 0.317 -0.016", "N 1.561 1.591 -0.805", "C 2.952 2.148 -0.777", "C 0.612 2.582 -0.201", "C 1.161 1.320 -2.224", "O -3.512 -2.489 2.261", "O 0.738 -0.958 3.307", "O 0.116 -2.739 1.216", "H -2.059 0.782 2.939", "H -3.678 -1.389 -1.273", "H -2.200 0.490 -1.366", "H -1.444 -1.719 -3.636", "H -1.464 -3.440 -2.236", "H -1.578 0.033 1.650", "H 1.835 0.533 1.010", "H 0.492 -0.064 -0.019", "H 2.194 -0.407 -0.484", "H 2.969 3.076 -1.361", "H 3.226 2.347 0.265", "H 3.631 1.407 -1.216", "H 0.660 3.510 -0.782", "H -0.399 2.160 -0.235", "H 0.913 2.763 0.838", "H 1.861 0.592 -2.650", "H 1.200 2.263 -2.782", "H 0.143 0.915 -2.228", "H -2.916 -2.004 1.619", "H -3.037 -3.308 2.462", "H 0.044 -0.304 3.066", "H 0.637 -1.643 2.609", "H 0.716 -2.715 0.455", "H -0.656 -2.154 0.947"], "saddle 1": ["O 2.233 0.314 0.459", "Si 2.669 -0.862 -0.645", "As 0.948 -2.059 -1.818", "O 0.274 1.888 -2.370", "C -0.693 -1.649 1.762", "N -1.441 -0.349 1.765", "C -0.759 0.618 2.686", "C -2.845 -0.581 2.235", "C -1.468 0.214 0.375", "O 1.034 2.786 -0.016", "O 2.357 0.646 -2.119", "O -1.579 0.126 -3.134", "H 1.894 1.192 0.170", "H 2.909 -1.910 0.432", "H 4.031 -0.852 -1.250", "H 1.426 -3.457 -1.436", "H 1.656 -2.078 -3.168", "H 0.400 2.547 -3.067", "H -0.698 -2.055 2.780", "H 0.333 -1.457 1.430", "H -1.194 -2.337 1.071", "H -0.751 0.189 3.695", "H -1.319 1.561 2.675", "H 0.264 0.776 2.327", "H -2.810 -0.987 3.254", "H -3.378 0.377 2.223", "H -3.326 -1.295 1.556", "H -1.978 -0.501 -0.279", "H -0.437 0.363 0.041", "H -2.006 1.169 0.396", "H 1.665 3.504 -0.169", "H 0.685 2.544 -0.930", "H 1.379 1.209 -2.276", "H 2.625 0.306 -2.986", "H -0.899 0.808 -2.854", "H -1.198 -0.711 -2.818"], "intermediate 1": ["O -0.830 -2.495 0.619", "Si -0.604 -2.440 -1.068", "As 1.965 -3.178 -0.736", "O -2.194 -0.765 2.223", "C 2.265 2.691 0.712", "N 1.527 1.514 0.149", "C 2.466 0.680 -0.670", "C 0.403 1.997 -0.718", "C 0.971 0.689 1.271", "O -2.843 0.697 -1.787", "O -2.241 -1.881 -1.352", "O -2.928 1.571 0.873", "H -0.035 -2.794 1.086", "H -0.711 -3.716 -1.828", "H -0.039 -1.249 -1.749", "H 1.742 -4.499 0.010", "H 2.369 -2.447 0.549", "H -1.727 -1.397 1.620", "H 2.664 3.283 -0.120", "H 3.081 2.319 1.343", "H 1.564 3.289 1.306", "H 1.909 -0.171 -1.076", "H 2.865 1.301 -1.480", "H 3.276 0.329 -0.020", "H -0.125 1.124 -1.119", "H 0.825 2.597 -1.533", "H -0.275 2.602 -0.106", "H 0.284 1.313 1.854", "H 0.438 -0.167 0.846", "H 1.804 0.347 1.896", "H -2.920 1.308 -0.075", "H -2.643 -0.269 -1.645", "H -3.709 0.713 -2.221", "H -2.950 -2.396 -0.938", "H -2.672 0.750 1.351", "H -2.975 -1.248 2.533"], "saddle 2": ["O -1.183 -2.465 0.109", "Si -1.178 -2.046 -1.517", "As 1.668 -3.181 -1.389", "O -2.279 -1.063 2.209", "C 2.489 2.229 1.052", "N 1.608 1.274 0.305", "C 2.438 0.473 -0.653", "C 0.569 2.042 -0.456", "C 0.935 0.352 1.276", "O -2.995 1.385 -1.349", "O -2.715 -1.319 -1.595", "O -2.729 1.599 1.438", "H -0.343 -2.899 0.346", "H -1.277 -3.175 -2.463", "H -0.386 -0.881 -1.943", "H 1.386 -4.643 -1.014", "H 2.155 -2.854 0.030", "H -1.875 -1.560 1.458", "H 2.975 2.894 0.328", "H 3.240 1.650 1.603", "H 1.867 2.807 1.746", "H 1.779 -0.219 -1.189", "H 2.924 1.163 -1.353", "H 3.188 -0.086 -0.081", "H -0.064 1.327 -0.993", "H 1.079 2.709 -1.161", "H -0.029 2.619 0.257", "H 0.331 0.953 1.965", "H 0.298 -0.341 0.718", "H 1.708 -0.201 1.824", "H -2.804 1.556 0.459", "H -2.230 1.765 -1.806", "H -2.899 0.408 -1.467", "H -3.481 -1.843 -1.318", "H -2.553 0.670 1.710", "H -1.614 -1.099 2.913"], "intermediate 2": ["O -1.530 -2.001 3.096", "Si -2.400 -2.201 1.712", "As 1.109 -0.029 2.585", "O 3.455 0.275 0.165", "C -1.268 1.856 -2.505", "N -0.707 1.481 -1.168", "C -1.657 1.906 -0.089", "C -0.510 -0.004 -1.106", "C 0.613 2.164 -0.968", "O 2.657 -1.802 -1.441", "O 1.036 -2.841 0.532", "O -1.635 -3.140 0.598", "H -0.727 -1.395 3.028", "H -2.711 -0.874 1.127", "H -3.645 -2.911 2.078", "H 1.694 0.208 3.980", "H 0.361 1.304 2.579", "H 4.323 0.098 0.560", "H -1.406 2.944 -2.533", "H -0.559 1.541 -3.281", "H -2.229 1.345 -2.635", "H -1.234 1.617 0.880", "H -2.616 1.400 -0.252", "H -1.782 2.994 -0.145", "H -1.483 -0.490 -1.239", "H -0.086 -0.258 -0.129", "H 0.178 -0.296 -1.907", "H 1.003 1.884 0.017", "H 1.299 1.833 -1.756", "H 0.456 3.248 -1.026", "H 2.819 0.245 0.934", "H 2.967 -1.023 -0.914", "H 1.552 -2.510 -0.244", "H 1.129 -2.129 1.196", "H 2.191 -1.423 -2.202", "H -0.654 -3.016 0.471"], "saddle 3": ["O 2.067 1.526 -0.516", "Si 1.684 2.001 1.019", "As -1.900 0.372 2.356", "O 1.999 -1.722 1.500", "C -2.770 -0.998 -1.353", "N -1.435 -0.500 -1.819", "C -1.275 -0.792 -3.280", "C -1.348 0.979 -1.594", "C -0.349 -1.189 -1.049", "O 1.110 0.792 1.951", "O 1.786 0.609 4.591", "O 3.345 -0.873 -0.718", "H 1.226 -2.263 1.280", "H 0.671 3.072 0.842", "H 2.896 2.566 1.675", "H -2.359 1.700 1.750", "H -1.929 0.939 3.781", "H 2.911 -1.288 0.071", "H -2.868 -0.779 -0.283", "H -3.552 -0.482 -1.923", "H -2.819 -2.079 -1.528", "H -2.077 -0.284 -3.828", "H -1.338 -1.877 -3.428", "H -0.295 -0.419 -3.603", "H -1.458 1.175 -0.522", "H -0.370 1.327 -1.944", "H -2.154 1.464 -2.157", "H 0.619 -0.818 -1.402", "H -0.478 -0.958 0.014", "H -0.432 -2.269 -1.220", "H -0.111 0.650 2.084", "H 1.633 -0.818 1.696", "H 1.553 0.690 3.633", "H 0.938 0.703 5.051", "H 4.289 -0.845 -0.502", "H 2.590 0.689 -0.624"], "the products' complex": ["O 2.576 -1.586 -0.183", "Si 3.393 -0.380 0.632", "As -2.188 1.527 2.157", "O 0.464 -0.778 2.822", "C -2.321 0.572 -1.990", "N -0.977 -0.033 -1.718", "C -0.421 -0.612 -2.983", "C -0.048 1.024 -1.202", "C -1.115 -1.117 -0.691", "O 2.517 0.398 1.716", "O 0.872 -3.060 1.426", "O 1.460 2.791 1.457", "H -0.313 -0.232 2.606", "H 3.880 0.496 -0.477", "H 4.599 -1.013 1.260", "H -3.387 1.264 1.255", "H -3.022 2.213 3.233", "H 0.632 -2.274 1.987", "H -2.713 0.984 -1.053", "H -2.200 1.366 -2.737", "H -2.985 -0.213 -2.370", "H -0.331 0.192 -3.723", "H -1.107 -1.388 -3.343", "H 0.563 -1.042 -2.764", "H 0.923 0.561 -0.998", "H 0.049 1.805 -1.964", "H -0.470 1.437 -0.280", "H -0.126 -1.547 -0.508", "H -1.511 -0.673 0.230", "H -1.802 -1.878 -1.078", "H 1.863 1.870 1.530", "H 1.251 -0.299 2.399", "H 2.010 -2.180 0.367", "H 1.316 -3.675 2.029", "H -1.835 2.836 1.461", "H 0.503 2.643 1.497"]}, "run_times": ["search by a learned potential (OrbMol-v2) plus a model of solvation (36 atoms): 858 s on 32 vCPUs (AMD EPYC).", "convergence of saddles, with the descents to their ends, by B3LYP-D4 in C-PCM water, in PySCF, 4 runs (36 atoms): 957 to 2,239 s each on 16 vCPUs (AMD EPYC).", "relaxation of the lowest candidates by B3LYP-D4 in C-PCM water, in PySCF, 4 runs (36 atoms): 796 to 1,257 s each on 16 vCPUs (AMD EPYC, Intel Xeon).", "vibrations by B3LYP-D4 in C-PCM water, in PySCF, 7 runs (36 atoms): 1,110 to 1,504 s each on 32 vCPUs (AMD EPYC, Intel Xeon).", "def2-TZVPD single points in PySCF, in four functionals in SMD water, and in ωB97M-V also in C-PCM and a vacuum, 9 runs (36 atoms): 829 to 1,227 s each on 8 vCPUs (AMD EPYC, Intel Xeon).", "search by a learned potential (OrbMol-v2) plus a model of solvation, 4 runs (3 to 8 atoms): 10 to 135 s each on 4 vCPUs (AMD EPYC).", "relaxation of the lowest candidates by B3LYP-D4 in C-PCM water, in PySCF, 4 runs (3 to 8 atoms): 17 to 96 s each on 4 vCPUs (AMD EPYC, Intel Xeon).", "vibrations by B3LYP-D4 in C-PCM water, in PySCF, 4 runs (3 to 8 atoms): 7 to 88 s each on 4 vCPUs (AMD EPYC).", "search by a learned potential (OrbMol-v2) plus a model of solvation (28 atoms): 2,044 s on 16 vCPUs (AMD EPYC).", "relaxation of the lowest candidates by B3LYP-D4 in C-PCM water, in PySCF (28 atoms): 419 s on 8 vCPUs (AMD EPYC).", "vibrations by B3LYP-D4 in C-PCM water, in PySCF (28 atoms): 659 s on 16 vCPUs (AMD EPYC).", "ωB97M-V/def2-QZVPPD single point in SMD water, in PySCF, 7 runs (36 atoms): 320 to 812 s each on 32 vCPUs (AMD EPYC).", "def2-TZVPD single points in PySCF, in four functionals in SMD water, and in ωB97M-V also in C-PCM and a vacuum, 5 runs (3 to 28 atoms): 18 to 758 s each on 4 vCPUs (AMD EPYC, Intel Xeon).", "ωB97M-V/def2-QZVPPD single point in SMD water, in PySCF (8 atoms): 36 s on 4 vCPUs (AMD EPYC).", "ωB97M-V/def2-QZVPPD single point in SMD water, in PySCF (28 atoms): 291 s on 16 vCPUs (AMD EPYC)."]}